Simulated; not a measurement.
{"formula": "C6H6Br2Cl2CuN4", "space_group": "P2_1/c", "property": "electric field gradients and quadrupole couplings", "method": {"name": "r²SCAN+rVV10", "program": "dft", "known_error": "In our tests on 74 crystals, none a known magnet or with a U, 83 quadrupole couplings lay typically 10% from the measured ones, but small ones can be far off, and in four salts with nearly degenerate d orbitals Fe's Mössbauer splittings were mostly 1.6 to 3 times too large."}, "notes": ["The gradients are for atoms at rest. Vzz is the tensor's principal value of largest size. A coupling is the size of eQVzz/h, for the isotope's tabulated quadrupole moment Q (Stone, IAEA, INDC(NDS)-0833, 2021). A site's number counts its element's sites in the structure's order.", "The gradients are those of the magnetic state, whose order, uneven filling of the orbitals or slight distortion can give a site a gradient or an asymmetry that the structure's symmetry forbids. Where it makes a site's atoms differ, the largest is given. An NQR line leaves out the hyperfine field of that order, which would split it.", "Our tests had no ²H, and no ¹⁴N in a molecule. Where water or a CH₃, NH₃ or NH₄ group turns, a measured coupling is an average, and can be far smaller.", "The remaining notes are on the crystal's structure and ground state.", "Another structure of this formula may hold other molecules, as an isomer does, and then isn't a form of the same compound.", "r²SCAN binds monovalent Cu in halides too weakly against divalent Cu and the metal, by 0.3 to 0.5 eV for each Cu atom in our tests against measurement. So it makes the real CuCl, CuBr and CuI unstable, and halides with less Cu too stable.", "Without a U, the gap in r²SCAN+rVV10 of a compound with moments on an open d shell can be several times too narrow.", "r²SCAN+rVV10 can choose the wrong magnetic order, or give one to a crystal that really has none."], "caution": "Some of these results are doubtful; see the notes after them.", "values": {"sites": {"Cu": {"Vzz_1e21_V_per_m2": -12.7, "asymmetry": 0.12, "Vzz_axis": "at 90° to its shortest bond (to N)", "isotope": "63Cu", "quadrupole_coupling_size_MHz": 67.4, "highest_NQR_line_MHz": 33.8}, "C1": {"Vzz_1e21_V_per_m2": -2.49, "asymmetry": 0.1}, "C2": {"Vzz_1e21_V_per_m2": 2.67, "asymmetry": 0.5}, "C3": {"Vzz_1e21_V_per_m2": -2.36, "asymmetry": 0.47}, "N1": {"Vzz_1e21_V_per_m2": 7.16, "asymmetry": 0.33, "isotope": "14N", "quadrupole_coupling_size_MHz": 3.54, "highest_NQR_line_MHz": 2.95}, "N2": {"Vzz_1e21_V_per_m2": -6.21, "asymmetry": 0.96, "isotope": "14N", "quadrupole_coupling_size_MHz": 3.07, "highest_NQR_line_MHz": 3.04}, "H1": {"Vzz_1e21_V_per_m2": 2.76, "asymmetry": 0.09, "isotope": "2H", "quadrupole_coupling_size_MHz": 0.191, "highest_NQR_line_MHz": 0.147}, "H2": {"Vzz_1e21_V_per_m2": 3.24, "asymmetry": 0.15, "isotope": "2H", "quadrupole_coupling_size_MHz": 0.224, "highest_NQR_line_MHz": 0.176}, "H3": {"Vzz_1e21_V_per_m2": 2.92, "asymmetry": 0.07, "isotope": "2H", "quadrupole_coupling_size_MHz": 0.201, "highest_NQR_line_MHz": 0.155}, "Br": {"Vzz_1e21_V_per_m2": 79.8, "asymmetry": 0.04, "isotope": "79Br", "quadrupole_coupling_size_MHz": 595, "highest_NQR_line_MHz": 298}, "Cl": {"Vzz_1e21_V_per_m2": 10.5, "asymmetry": 0.3, "isotope": "35Cl", "quadrupole_coupling_size_MHz": 20.8, "highest_NQR_line_MHz": 10.6}}}, "structure": {"cell": {"a": 3.742, "b": 14.991, "c": 9.765, "beta": 93.71}, "sites": [["Cu", "2a", 0, 0, 0], ["C", "4e", 0.0318, 0.1959, 0.7064], ["C", "4e", 0.145, 0.6325, 0.8754], ["C", "4e", 0.1774, 0.5568, 0.7939], ["N", "4e", 0.0279, 0.573, 0.6685], ["N", "4e", 0.096, 0.1571, 0.8292], ["H", "4e", 0.1146, 0.2366, 0.186], ["H", "4e", 0.234, 0.18, 0.9155], ["H", "4e", 0.3006, 0.4935, 0.8186], ["Br", "4e", 0.3076, 0.6439, 0.0596], ["Cl", "4e", 0.4259, 0.0997, 0.1003]], "relaxed_in": "r²SCAN+rVV10", "starting_structure": "a measured one from the Crystallography Open Database"}, "ground_state": {"method": "r²SCAN+rVV10", "program": "dft", "energy_above_hull_meV_per_atom": 289, "magnetic_order": "ferromagnetic", "kind_of_order_is_decided_in_this_method": false}, "notes_on_the_results": {"notes": ["Among the atoms of Cu, Vzz lies along 2 different directions.", "By Löwdin's projections, Cu's d orbitals hold 9.35 electrons, and dxy + dx²−y² − (dxz + dyz)/2 − dz² is −0.55, with z along the axis of Vzz. These counts move charge from anions to cations, so they compare only between sites with like neighbours, and to about 0.03 electron. A positive imbalance makes Vzz more positive, but uneven p orbitals, which aren't counted, often outweigh it.", "Where the asymmetry is near 1, Vzz's sign and axis say little.", "The remaining notes are on the crystal's structure and ground state.", "Its volume ends 5% smaller than in the measured structure from which it began. The calculation leaves out thermal and zero-point expansion.", "Another structure of this formula, in space group C2/c, lies 57 meV per atom below the crystal.", "The magnetic order is undecided, since the lowest states are too close to rank with confidence.", "The gap depends on the order: in r²SCAN+rVV10 and on the same k-points, another state, with opposed spins and no net moment, has a gap that is 0.15 eV wider."]}, "run_times": {"this_property": ["r²SCAN+rVV10 single point with electric field gradients (42 atoms, 80 k-points, spin-polarised): 66 s on 16 vCPUs (AMD EPYC).", "r²SCAN+rVV10 single point (42 atoms, 80 k-points, spin-polarised): 92 s on 16 vCPUs (AMD EPYC).", "Together these used 42 vCPU-minutes."]}}